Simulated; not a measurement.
{"film": "amorphous In–Ga oxide (In:Ga = 1:2)", "defect": "one F in place of an O", "series": "F atoms in place of O in amorphous In–Ga oxide (In:Ga = 1:2), from site to site", "method": "Plane-wave PAW DFT in our DFT code, at the one k-point (¼, ¼, ¼) and at the film's own fixed lattice. r²SCAN found the structures, with the middle of a smooth cutoff at 330 eV in the searches and then at 540 eV. HSE06, DD-PBE0 and HISS are single points at those structures, at 510 eV. DD-PBE0 has 1/ε∞ = 0.284 of exact exchange, by the film's calculated ε∞, and HISS is a double range-separated hybrid. An even number of electrons was relaxed without spin, and then tested for a lower magnetic state in r²SCAN, but not in the hybrids. \"HSE06, relaxed\" is no single point, but has each structure converged again in HSE06. At each charge DFT relaxed starting structures about the site. Where a first round of those gave a form of the wanted sort, with an even number of electrons, a learned potential proposed more. The lowest form of that sort was taken, which needn't be the lowest in the cell. Where hops were searched, it then settled, step by step, into any lower minimum that it reaches with its charge kept, either over less than 0.2 eV or, if that minimum is no hop away, by a way no higher than its lowest hop. The film wasn't annealed about it. At +1 it's the ion F⁻ at the chosen O's site, or within 2.5 Å of it. At −1, r²SCAN searched for a form that traps two further electrons on metals, of which one lies within 4.2 Å of that site or of the ion. Where there is none, or the level (+1/−1) lies over the conduction edge, it's a shallow donor as far as this search shows, and any such trap is at most metastable. Its starts had the ion at or beside its site, so that form and level are for an ion that has had no time to diffuse away. Parting into a neutral vacancy and a distant ion is often lower, and is estimated apart, where both were calculated. That adds the vacancy's formation energy to that of the added ion that is its cell's lowest in r²SCAN, with no interaction or barrier. Charge 0 wasn't searched, since all three traps of one electron that we tested gave it to the band in a larger cell. A formation energy has the Fermi level at the same method's conduction edge, counts F from ½F₂ and O from ½O₂ at rest, and has Kumagai and Oba's correction for a charge's images. A level (q/q′) is the Fermi level at which those charges' lowest forms tie. Unless they say otherwise, levels are counted from the same method's conduction edge in the perfect cell, with its atoms at rest, so a positive one is in the band. The valence edge is that cell's highest filled level, and a level under it means that the holes would rather be in the band. Two charges' forms may lie at different places, and what is calculated from both then includes the energy of that move. The edges are from a 2×2×2 mesh through Γ. Electrons that spread over more than a quarter of the atoms are the band's, and give no value. Atoms' charges and spins, lengths and harmonic wavenumbers are r²SCAN's, the last with all but the defect's own atoms held. A free energy adds the ideal gases, those atoms' modes and an O₂'s spin states, less the chosen O's three modes for each O of the film that those atoms include or replace, and no other change in the film's vibrations or edges. To see whether the glass itself had relaxed, each of r²SCAN's forms was undone and relaxed, which can miss a gain. A form one hop away wasn't, and may include one. It's the end of a hop that was recorded, and others may end lower. In, Ga and Zn count as bonded to O, F or N within 2.65, 2.35 and 2.5 Å, and to Cl within 0.35 more. Two anions are bonded within 2.1 Å, or 2.3 with Cl. A metal's count of O leaves out an added O₂. Its bond to O is broken or made if it passes that length by 0.15 Å on both sides. Coordinates are in Å from the middle of the defect's anions, or from the O that has most of a lone hole, as are a form's distances to the chosen site and to other forms. The film's change leaves out any atom that is added or taken out, with its bonds.", "film's_making": "The film is modelled by 8 cubic, periodic and stoichiometric cells of 180 atoms, with no surface and no hydrogen of their own. A learned potential cooled each from a melt, at 10 K/ps from 1,900 to 700 K, at no pressure. r²SCAN relaxed the cells to zero pressure, though a cube keeps a shear stress of about 1 GPa, and aged them: it put a vacancy (neutral, and +2) or a proton at each O, or a hydride beside each metal atom, relaxed, undid that and relaxed again, and kept any form that was over 0.04 eV lower with no O–O or metal–metal bond. A wider search can still find lower ones. A sputtered or ALD film isn't made so, and its structure may differ.", "known_errors": "At 30 sites of ten such defects in three compositions, r²SCAN's search was repeated with up to twice the starts and other random shakes. Of their 55 forms, 51 kept their energy within 0.05 eV. The other four differed by 0.3 to 0.5 eV (20 to 35% of r²SCAN's mean gap), two each way, so a search can miss a lower form. The two that fell were among the five traps beside F or Cl, so the level (+1/−1) may well be too high, there by 0.15 eV. In cells four times as large, relaxed again in r²SCAN at the lower cutoff and with no new search, 55 formation energies moved by 0.13 eV, and 39 levels by 0.12 (root mean squares; both about 9% of that gap). Those of charged added O, of two holes and of two trapped electrons moved by up to 0.5. At the same structures, 16 r²SCAN levels differed in VASP by 0.04 eV, and 47 formation energies by 0.08 (root mean squares; 3 and 6% of that gap). From each method's conduction edge, 27 two-electron levels of added O, and of N, F or Cl in an O's place, lay on average 0.60 eV higher in r²SCAN than in the RPA with G₀W₀'s edge, and 0.42 higher in HSE06 (20 and 14% of G₀W₀'s gap). DD-PBE0's and HISS's differed from the RPA's by 2 and 4% of it (root mean squares).", "lab_check": "No energy or level of this defect in an amorphous film was compared with a measurement, so those and their trends with composition are unchecked. In crystals, the enthalpies of making ZnF₂ and GaF₃ from their metals' oxides and F₂, with O₂ given off, were compared with measured ones, at 298 K and with r²SCAN's harmonic modes. HSE06's were 2.5% off (0.05 eV for each F; a root mean square), within our bar of 0.2 eV, r²SCAN's and DD-PBE0's 3%, and HISS's 6%. In crystalline In₂O₃ and ZnO, r²SCAN's search found no form that traps further electrons. That agrees with measured films of In₂O₃ and (Mg,Zn)O, in which F is a shallow donor, though most of their F gives no carrier. HSE06's gap of amorphous InGaZnO₄ is 21% under measured ones, and DD-PBE0's and HISS's are 8 to 9% over.", "cell": {"atoms": "In24 Ga48 O108", "side_Å": 13.11, "film's_density_g/cm³": 5.82}, "site": "cell 7, site 105 (Ga3), an O that was chosen at random, apart from its cell's others", "that_O_in_the_perfect_film": {"its_metals_(and_how_many_O_each_has)": "Ga at 1.86 Å (5 O), Ga at 1.87 Å (4 O), Ga at 2.06 Å (5 O)", "Bader_charge_e": -1.33, "electron's_potential_energy_over_the_mean_at_O_eV": 0.11, "atoms_within_3.5_Å_of_it_xyz": "O 0.00 0.00 0.00; Ga 1.41 1.08 -0.57; Ga -0.68 -1.73 -0.17; Ga -1.79 0.84 0.57; O -2.18 -1.06 0.70; O -1.32 2.38 -0.45; O 1.43 0.03 -2.39; O -1.15 1.17 2.30; O 1.25 2.36 1.06; O 2.89 -0.12 -0.06; Ga 0.02 -0.12 2.94; Ga 2.21 -1.80 0.87; O 0.52 -2.83 0.78; O -0.45 -2.36 -1.94; O 1.69 -0.86 2.47; Ga -0.01 -0.89 -3.12; O -1.43 0.16 -3.00; Ga -0.10 3.44 0.41"}, "cell's_gap_eV": {"r²SCAN": 1.77, "HSE06": 2.87, "DD-PBE0": 3.91, "HISS": 3.87, "HSE06, relaxed": 2.91}, "calculated_static_permittivity_in_the_correction": 12.8, "charges": [{"charge": "+1", "starting_structures": "26", "it_is": "a fluoride ion", "its_anions": [{"atom": "F", "its_metals_(and_how_many_O_each_has)": "Ga at 1.91 Å (4 O)", "Bader_charge_e": -0.81}], "from_the_chosen_site_Å": 0.25, "film's_change": {"furthest_move": "O by 0.80 Å", "move_over_0.5_Å": "2 O and 1 Ga", "bonds_broken": "1 In–O", "bonds_made": "1 In–O and 1 Ga–O"}, "atoms_within_3.5_Å_xyz": "F 0.00 0.00 0.00; Ga 1.32 1.25 -0.58; Ga -1.28 -2.05 -0.24; Ga -2.25 0.97 0.67; O -2.34 -0.89 0.74; Ga 1.86 -1.69 0.84; O 1.22 0.19 -2.35; O 2.70 0.00 -0.05; O 1.03 2.45 0.99; O -1.61 2.34 -0.43; O 0.17 -2.77 0.74; O 1.38 -0.77 2.45; O -1.36 1.32 2.26; Ga -0.25 0.01 2.94; O -0.58 -2.25 -2.00; Ga -0.19 -0.75 -3.11; O -1.64 0.26 -3.00; O 2.32 -2.43 -0.94", "its_own_atoms'_wavenumbers_cm⁻¹": [404, 220, 187], "formation_energy_eV": {"r²SCAN": -0.95, "HSE06": -0.71, "DD-PBE0": -0.28, "HISS": -0.29, "HSE06, relaxed": -0.67}, "of_which_the_images'_correction_in_r²SCAN_eV": 0.09, "to_add_for_a_free_energy_eV": {"against": "1 bar of F₂ and 0.2 bar of O₂", "100 °C": -0.07}}, {"charge": "−1", "starting_structures": "56, of which 33 shared their charge with a band, or had no bond to hold it", "it_is": "a fluoride ion, with two electrons trapped near it", "its_anions": [{"atom": "F", "its_metals_(and_how_many_O_each_has)": "Ga at 1.98 Å (4 O), Ga at 2.04 Å (4 O)", "Bader_charge_e": -0.81}], "trapped_electrons": {"in_a_bond_whose_level_is_mixed_with_r²SCAN's_highest_valence_state,_or_lies_under_it": "Ga with 3 O (and gains 0.53 e), Ga with 2 O (and gains 0.72 e)", "closest_of_those_metals": "Ga–Ga at 2.48 Å, against 3.41 in the perfect film"}, "from_the_chosen_site_Å": 1.13, "film's_change": {"furthest_move": "Ga by 1.46 Å", "move_over_0.5_Å": "2 Ga and 7 O", "bonds_broken": "2 In–O and 5 Ga–O", "bonds_made": "3 In–O and 3 Ga–O"}, "atoms_within_3.5_Å_xyz": "F 0.00 0.00 0.00; Ga 1.72 -0.65 0.74; Ga -1.53 -1.31 -0.30; Ga -0.42 2.17 -1.32; O -0.39 -2.52 0.53; O 1.05 0.03 2.41; O -2.62 -0.11 0.58; O 1.95 -1.66 -0.99; O 2.65 0.70 -0.13; O -1.00 -1.49 -2.15; O 0.71 1.08 -2.50; Ga -2.22 1.75 0.34; Ga -0.58 0.80 2.87; Ga -0.58 -0.03 -3.28; O -1.63 2.08 2.08; In 2.73 -0.05 -2.15", "its_own_atoms'_wavenumbers_cm⁻¹": [365, 302, 229], "trapped_electrons'_Kohn–Sham_level_from_the_conduction_edge_eV": {"HSE06": -2.03, "DD-PBE0": -2.99, "HISS": -2.74, "HSE06, relaxed": -2.04}, "formation_energy_eV": {"r²SCAN": 1.43, "HSE06": 1.25, "DD-PBE0": 0.81, "HISS": 1.0, "HSE06, relaxed": 1.2}, "of_which_the_images'_correction_in_r²SCAN_eV": 0.06, "to_add_for_a_free_energy_eV": {"against": "1 bar of F₂ and 0.2 bar of O₂"}}], "between_the_charges'_forms_in_r²SCAN_Å": {"+1 and −1": 0.9}, "levels_from_the_conduction_edge_eV": {"(+1/−1)": {"r²SCAN": 1.19, "HSE06": 0.98, "DD-PBE0": 0.54, "HISS": 0.64, "HSE06, relaxed": 0.93}}, "stablest_of_these_charges_at_the_conduction_edge,_before_any_hop": {"r²SCAN": "+1", "HSE06": "+1", "DD-PBE0": "+1", "HISS": "+1", "HSE06, relaxed": "+1"}, "those_methods_agree_on_it": true, "formation_energy_of_this_site's_bare_vacancy,_before_any_settling_elsewhere,_by_charge_eV": {"+2": {"r²SCAN": 3.38, "HSE06": 3.52, "DD-PBE0": 4.42, "HISS": 4.55, "HSE06, relaxed": 3.56}, "0": {"r²SCAN": 4.05, "HSE06": 3.83, "DD-PBE0": 3.9, "HISS": 4.24, "HSE06, relaxed": 3.82}}, "energy_of_filling_it_from_½F₂,_with_electrons_at_the_conduction_edge_eV": {"from charge 0 to +1": {"r²SCAN": -5.01, "HSE06": -4.54, "DD-PBE0": -4.17, "HISS": -4.53, "HSE06, relaxed": -4.49}, "from charge +2 to +1": {"r²SCAN": -4.34, "HSE06": -4.22, "DD-PBE0": -4.7, "HISS": -4.84, "HSE06, relaxed": -4.23}}, "if_it_parts_into_that_vacancy_and_a_distant_ion": {"added_ions_compared_in_this_cell": 2, "formation_energy_of_the_lowest_at_−1_eV": {"r²SCAN": -3.11, "HSE06": -3.01, "DD-PBE0": -3.49, "HISS": -3.59, "HSE06, relaxed": -3.04}, "its_sum_with_the_neutral_vacancy's_eV": {"r²SCAN": 0.94, "HSE06": 0.82, "DD-PBE0": 0.41, "HISS": 0.65, "HSE06, relaxed": 0.78}, "that_sum_over_the_searched_form_at_−1_eV": {"r²SCAN": -0.5, "HSE06": -0.42, "DD-PBE0": -0.41, "HISS": -0.35, "HSE06, relaxed": -0.42}, "level_(+1/−1)_with_that_sum,_from_the_conduction_edge_eV": {"r²SCAN": 0.95, "HSE06": 0.76, "DD-PBE0": 0.34, "HISS": 0.47, "HSE06, relaxed": 0.73}}, "notes": ["At charge −1, the film doesn't go back once the defect is undone, but in r²SCAN stays 0.11 eV over where it began.", "In r²SCAN, HSE06, DD-PBE0, HISS and relaxed HSE06 it's a shallow donor here, unless the ion can leave its site behind, and this form at −1 is at most metastable."], "note_on_the_runs": "A run of rough relaxations has up to four, with the time of all and the steps of the longest.", "run_times": ["rough r²SCAN relaxations of a search, in our DFT code, 33 runs (180 atoms): 160 to 1,951 s each on 4 vCPUs (AMD EPYC, Intel Xeon).", "relaxations with a learned potential, and not DFT (180 atoms): 9 s on one shared H100.", "r²SCAN relaxation and single point, in our DFT code, 3 runs (180 atoms): 228 to 583 s each on 8 vCPUs (AMD EPYC, Intel Xeon).", "single points in HSE06, DD-PBE0, HISS, with the search for lower states, in our DFT code, 2 runs (180 atoms): 44 to 55 s each on one H100.", "HSE06 relaxation and single point, in our DFT code, 2 runs (180 atoms): 22 to 23 s each on one H100.", "r²SCAN force constants by finite differences, in our DFT code, 3 runs (180 atoms): 270 to 553 s each on 8 vCPUs (AMD EPYC, Intel Xeon).", "the molecule F₂ in each method, with its modes, in our DFT code (2 atoms): 392 s on 8 vCPUs (Intel Xeon).", "the molecule O₂ in each method, in our DFT code (2 atoms): 44 s on one H200.", "rough r²SCAN relaxations of a search, in our DFT code (180 atoms): 8 s on one H200.", "r²SCAN relaxation and single point, in our DFT code (180 atoms): 14 s on one H200.", "single points in HSE06, DD-PBE0, HISS, with the search for lower states, in our DFT code (180 atoms): 48 s on one H200.", "HSE06 relaxation and single point, in our DFT code (180 atoms): 20 s on one H200.", "single points in r²SCAN, HSE06, DD-PBE0, HISS, with the search for lower states, in our DFT code (180 atoms): 136 s on one H200.", "single points in HSE06, with the search for lower states, in our DFT code (180 atoms): 41 s on one H200."]}